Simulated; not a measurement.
{"formula": "ZrTiSb2", "space_group": "P2_1", "property": "Mössbauer parameters", "of": {"nucleus": "121Sb"}, "method": {"name": "r²SCAN", "program": "dft", "known_error": "In our tests its isomer shifts missed 16 measured ones by 0.5 mm/s on average, and its quadrupole couplings missed 83 measured ones of various elements, three of them Sb's, by 10% in the median."}, "notes": ["The parameters are for atoms at rest. Velocities are for the γ ray of 37.13 keV. The coupling is eQVzz, for the ground level's tabulated quadrupole moment Q of −543 mb (Stone, IAEA, INDC(NDS)-0833, 2021). A site's number counts its element's sites in the structure's order.", "The isomer shift is against InSb, from the density at the nucleus by a straight line that is fitted to the measured shifts of 16 sites. In our tests that line put InSb itself at +0.47 mm/s, and not at zero. How well it ranks similar crystals hasn't been tested.", "Spin–orbit coupling is left out, which can move the gradients at and beside Sb. In our tests it moved some heavy elements' by next to nothing, and Bi's in Bi₂Se₃ by over half."], "structure": {"cell": {"a": 5.541, "b": 5.554, "c": 5.546, "beta": 90.37}, "sites": [["Zr", "2a", 0.144, 0, 0.1079], ["Ti", "2a", 0.3581, 0.2835, 0.6096], ["Sb", "2a", 0.164, 0.7984, 0.59], ["Sb", "2a", 0.3464, 0.4848, 0.0976]], "relaxed_in": "r²SCAN", "starting_structure": "a calculated one from the Open Quantum Materials Database"}, "values": {"sites": {"Sb1": {"isomer_shift_mm_per_s": 0.71, "quadrupole_coupling_mm_per_s": 4.5, "Vzz_1e21_V_per_m2": -10.3, "asymmetry": 0.24, "Vzz_axis": "at 49° to its shortest bond (to Ti)"}, "Sb2": {"isomer_shift_mm_per_s": 0.88, "quadrupole_coupling_mm_per_s": 2.87, "Vzz_1e21_V_per_m2": -6.56, "asymmetry": 0.79, "Vzz_axis": "at 23° to its shortest bond (to Ti)"}}, "mean_isomer_shift_mm_per_s": 0.79}, "ground_state": {"method": "r²SCAN", "program": "dft", "energy_above_hull_meV_per_atom": 49, "magnetic_order": "none"}, "notes_on_the_results": {"notes": ["By Löwdin's projections, Sb1's valence shell holds 1.59 s and 3.62 p electrons, of which the p orbital along the axis of Vzz holds 1.24 electrons, and the two across it 1.19 each on average; Sb2's valence shell holds 1.58 s and 3.62 p electrons, of which the p orbital along the axis of Vzz holds 1.23 electrons, and the two across it 1.20 each on average. These counts move charge from anions to cations, so they compare only between sites with like neighbours, and to about 0.03 electron. In our tests an imbalance of under 0.2 electron followed the gradient poorly. In a few test crystals an s electron was worth about −19 mm/s of shift, and a p electron +1."]}, "run_times": {"this_property": ["r²SCAN single point with electric field gradients, 2 runs (8 atoms): 28 s (1,024 k-points) and 53 s (2,304 k-points) on 16 vCPUs (AMD EPYC).", "r²SCAN single point (8 atoms, 540 k-points): 21 s on 16 vCPUs (AMD EPYC).", "Together these used 27 vCPU-minutes."]}}